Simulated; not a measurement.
{"material": "amorphous Sb₁₉Si₁₈Te₃₈.₄Se₂₄.₆", "family": "chalcogenide glasses", "design": {"Ge": 0, "As": 0, "Sb": 19, "Si": 18, "Ga": 0, "chalcogens": {"Te": 61, "Se": 39}}, "nominal_atomic_percent": {"Sb": 19, "Si": 18, "Te": 38.43, "Se": 24.57}, "method": "One small cell of this glass, which a learned potential quenched from the melt. r²SCAN-D3 in the DFT code relaxed the atoms without spin, in a cell whose volume the potential had set, and HSE06 was run on the result. A gap lies between a cell's highest filled and lowest empty levels at Γ. The gap without tail states leaves about four orbitals per hundred atoms out of each band. The formation energy is from the elements' crystals, with no correction. The quench is many orders of magnitude faster than any real melt's, and the glass has no hydrogen or pores, so a deposited film may be denser or lighter. This composition may crystallise or unmix when it is really melted. In tests r²SCAN-D3 lowered the potential's resting cells by 20 to 75 meV/atom, so the potential's structures are approximate. No glass with Sb and without Ge was compared with measurements. In such selenides this potential has given Sb four Se at 2.72 Å, where measured Ge–Ga–Sb–Se glasses have three at 2.58 Å, so this network may be its artefact.", "check_against_measurements": "None of these values has been checked against measurements.", "atoms_in_the_cell": {"Sb": 16, "Se": 20, "Si": 15, "Te": 32}, "shows_crystalline_order": false, "formation_energy_ev_per_atom": -0.115, "r2scan_gap_ev": 1.099, "r2scan_gap_without_tail_states_ev": 1.428, "hse06_gap_ev": 1.439, "hse06_gap_without_tail_states_ev": 1.818, "relaxation": {"converged": true, "steps": 17, "energy_change_ev": -2.511, "largest_force_left_ev_per_angstrom": 0.037}, "structure_from_the_learned_potential": {"cubic_cell_side_angstrom": 14.283, "positions_angstrom": {"Sb": [[12.467, 2.758, 8.463], [2.666, 1.696, 9.875], [8.752, 1.584, 10.528], [8.713, 13.662, 3.292], [0.147, 13.132, 4.579], [13.686, 7.589, 13.673], [13.292, 4.114, 2.458], [0.333, 11.651, 0.895], [4.895, 8.01, 10.071], [2.082, 7.227, 10.497], [7.687, 5.395, 13.846], [11.472, 8.621, 10.311], [6.566, 1.025, 0.338], [2.707, 10.325, 3.844], [4.185, 10.814, 9.706], [1.471, 13.424, 8.82]], "Se": [[5.245, 6.482, 3.032], [10.742, 7.165, 8.175], [6.122, 9.425, 12.972], [5.676, 3.631, 5.03], [3.518, 2.572, 7.574], [7.291, 3.07, 8.053], [7.475, 3.711, 1.735], [13.586, 2.468, 12.049], [5.054, 0.777, 10.241], [0.273, 4.423, 8.457], [5.117, 6.16, 13.767], [9.026, 11.383, 13.263], [0.682, 4.639, 0.494], [0.655, 10.905, 5.716], [13.952, 13.176, 10.691], [3.629, 3.237, 2.086], [6.239, 14.274, 6.743], [3.081, 4.371, 11.185], [6.804, 3.754, 11.955], [14.082, 7.472, 6.368]], "Si": [[5.483, 1.619, 8.173], [4.913, 8.085, 7.487], [4.32, 2.439, 0.072], [11.965, 8.304, 6.675], [8.164, 1.228, 6.92], [0.34, 11.132, 11.43], [5.324, 5.869, 5.222], [5.546, 4.224, 2.821], [4.696, 4.177, 12.751], [0.369, 2.49, 14.086], [8.382, 9.183, 13.383], [10.9, 10.995, 5.053], [13.873, 5.163, 6.41], [6.926, 11.505, 12.366], [11.382, 2.894, 12.581]], "Te": [[10.055, 0.285, 8.337], [9.242, 1.766, 4.704], [6.978, 11.677, 9.879], [7.047, 7.14, 6.522], [2.4, 1.013, 13.535], [14.161, 0.63, 7.081], [2.183, 7.869, 13.213], [10.221, 11.042, 9.23], [10.246, 0.644, 12.758], [8.646, 11.974, 5.567], [5.958, 14.167, 2.81], [4.575, 9.792, 1.562], [2.277, 11.316, 13.051], [0.641, 9.218, 2.234], [4.57, 10.511, 6.917], [10.316, 3.997, 10.512], [7.037, 10.074, 2.68], [13.422, 1.394, 1.723], [0.967, 9.738, 9.422], [12.691, 10.238, 12.864], [8.649, 8.175, 1.389], [5.272, 13.128, 13.306], [1.046, 4.275, 4.556], [10.907, 4.45, 0.167], [12.001, 12.324, 3.209], [3.206, 6.545, 6.422], [12.315, 10.875, 7.295], [13.224, 6.312, 11.219], [9.18, 7.556, 11.65], [10.756, 8.539, 4.482], [11.594, 4.121, 6.149], [2.384, 12.924, 2.668]]}}, "structure_relaxed_by_dft": {"cubic_cell_side_angstrom": 14.283, "positions_angstrom": {"Sb": [[12.939, 2.25, 8.364], [3.135, 2.403, 10.012], [9.227, 1.172, 10.553], [8.573, 13.456, 3.239], [13.941, 13.457, 4.626], [13.586, 7.367, 13.581], [13.431, 4.04, 2.812], [14.199, 11.585, 0.747], [4.782, 8.228, 10.057], [2.041, 7.259, 10.348], [8.092, 5.345, 14.109], [11.122, 8.391, 10.293], [6.693, 0.924, 0.562], [2.582, 10.322, 3.671], [4.123, 11.035, 9.838], [1.1, 12.606, 8.246]], "Se": [[5.343, 6.689, 2.98], [10.751, 6.651, 8.31], [5.907, 9.652, 12.903], [5.967, 4.039, 5.137], [4.097, 3.166, 7.693], [7.93, 3.074, 8.063], [7.686, 3.767, 1.955], [13.906, 2.592, 12.208], [5.379, 1.115, 10.302], [0.357, 4.354, 8.566], [5.496, 6.206, 13.912], [8.946, 11.439, 13.097], [0.773, 4.758, 0.849], [0.261, 11.39, 6.072], [13.342, 12.776, 9.97], [3.885, 3.321, 2.211], [6.489, 0.172, 6.876], [3.706, 4.604, 11.289], [7.365, 3.633, 12.229], [13.812, 7.195, 6.066]], "Si": [[5.909, 1.932, 8.242], [4.695, 8.426, 7.479], [4.631, 2.544, 0.215], [11.676, 7.841, 6.626], [8.545, 1.186, 6.863], [14.196, 11.08, 11.269], [5.402, 6.254, 5.22], [5.745, 4.456, 2.901], [5.251, 4.203, 12.928], [0.589, 2.646, 14.258], [8.135, 9.292, 13.298], [10.523, 10.556, 4.962], [13.981, 4.927, 6.479], [6.785, 11.702, 12.386], [11.65, 2.777, 12.689]], "Te": [[10.391, 0.027, 8.164], [9.522, 1.488, 4.573], [6.825, 11.922, 9.886], [6.942, 7.668, 6.6], [2.631, 1.311, 13.552], [0.913, 0.847, 6.956], [2.006, 7.875, 13.06], [9.194, 10.378, 8.681], [10.779, 0.402, 12.794], [8.329, 11.696, 5.465], [5.852, 14.232, 3.086], [4.118, 9.962, 1.361], [1.734, 11.802, 12.839], [0.508, 9.171, 2.116], [4.21, 10.881, 7.036], [10.693, 3.6, 10.476], [6.619, 10.53, 2.372], [13.57, 1.409, 1.774], [0.517, 9.498, 9.386], [12.472, 10.161, 12.929], [8.262, 8.483, 1.401], [5.19, 13.272, 13.431], [1.283, 4.053, 4.719], [11.069, 4.302, 0.246], [11.708, 11.908, 3.221], [3.154, 6.914, 6.175], [11.662, 10.342, 7.291], [12.979, 6.27, 11.139], [8.736, 7.516, 11.589], [10.426, 8.067, 4.438], [11.823, 3.64, 6.18], [1.891, 12.977, 2.829]]}}, "run_times": ["a learned potential's quench at 0.5 K/ps in LAMMPS, 4 melts to a run, 4 runs (399 to 401 atoms): 6,003 to 6,161 s each on 4 vCPUs (AMD EPYC).", "a learned potential's quench of 6 small cells in LAMMPS (83 atoms): 217 s on 4 vCPUs (AMD EPYC).", "r²SCAN-D3 relaxation, 6 runs (77 to 83 atoms): 130 to 1,103 s each on 16 vCPUs (AMD EPYC, Intel Xeon).", "r²SCAN-D3 single point, 6 runs (77 to 83 atoms): 27 to 41 s each on 16 vCPUs (AMD EPYC, Intel Xeon).", "HSE06 single point, 6 runs (77 to 83 atoms): 249 to 628 s each on 16 vCPUs (AMD EPYC, Intel Xeon)."]}